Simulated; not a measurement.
{"formula": "Cr2Ni5Rh2", "space_group": "C2/m", "property": "magnetic moments under pressure", "method": {"name": "r²SCAN, from cells of slightly less and more volume with the shape and atoms relaxed, at 0 K", "program": "dft", "known_error": "In our tests of r²SCAN on three strongly magnetic metals, the net moment's fall with pressure was within 12% of the measured one in two of them, but three times too small in YFe₂, and in 29 crystals whose d ln m/d ln V was 1 or more, another meta-GGA found no magnetic order in half, and typically differed by a factor of two in the rest."}, "notes": ["The remaining notes are on the crystal's structure and ground state.", "r²SCAN puts the magnetic metals Cr, Fe and Co too low in energy beside many of their compounds, so one that has been made can seem unstable, most of all where that element is among its competing phases.", "r²SCAN can give a metal moments that are too large, or that the real one lacks, and can choose the wrong order."], "structure": {"cell": {"a": 10.868, "b": 3.58, "c": 5.735, "beta": 108.2}, "sites": [["Cr", "4i", 0.4414, 0, 0.67], ["Ni", "2a", 0, 0, 0], ["Ni", "4i", 0.2185, 0, 0.3294], ["Ni", "4i", 0.3325, 0, 0.9949], ["Rh", "4i", 0.1137, 0, 0.6732]], "relaxed_in": "r²SCAN", "starting_structure": "a calculated one from the Alexandria database"}, "values": {"log_moment_slope_with_log_volume": 2.45, "hydrostatic_bulk_modulus_GPa": 199}, "ground_state": {"method": "r²SCAN", "program": "dft", "energy_above_hull_meV_per_atom": 86, "magnetic_order": "antiferromagnetic"}, "notes_on_the_results": {"notes": ["With 2% less and more volume (steps of 0.02 in ln V), and the shape and atoms relaxed, in the same magnetic order, the pressure changes by +4.18 and −3.77 GPa, which is a bulk modulus of 199 GPa. Each 1% of volume changes a by 0.34%, b by 0.35% and c by 0.32%, and the angles too.", "The integral of the spin density's size, which is 0.87 μB per atom, changes by −4.92% when squeezed and by +4.89% when stretched, so d ln m/d ln V is 2.45."]}, "run_times": {"this_property": ["r²SCAN relaxation in a fixed cell, 9 runs (18 atoms, 480 k-points, spin-polarised): from 52 s (1 step) to 5.4 min (3 steps) on 16 vCPUs, summing to 25 min."]}}